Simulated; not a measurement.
{"formula": "MgPtAl3", "space_group": "P2_1/m", "property": "relaxed structure and formation energy", "method": {"name": "r²SCAN", "program": "dft", "known_error": "On alloys and other crystals with few anions or none in our tests, it missed measured formation enthalpies by 0.05 eV per atom and volumes by 1.5% on average. Its competing phases and elements may have used any of our builds. Put on one zero, their energies agreed within 0.13 meV per atom in nine of ten, but about one magnetic run in fifty ended in another state."}, "notes": ["A learned potential took the relaxation's first steps, and DFT finished it. No distortion of lower symmetry was looked for, except any that an order of spins or orbitals brings, so the crystal may be unstable against one.", "The values with spin–orbit coupling rest on a further run, with no atom moved. All the others leave it out.", "The hull is built from a list of measured and predicted phases of these elements, in the same method. Most of those were relaxed by a learned potential and then loosely by DFT, which in a few left the potential's cell as it was.", "In our tests the cohesive energies of 22 transition metals missed by 0.4 eV per atom on average, and a compound carries its elements' errors in proportion.", "The states at the Fermi level are averaged over about 0.1 eV.", "A label such as Al1 counts that element's sites, in the structure's order.", "The formation energy is relative to hcp Mg, fcc Pt and fcc Al.", "Our list of phases has no other structure of this formula, so none was compared."], "values": {"formation_energy_eV_per_atom": -0.56, "energy_above_hull_meV_per_atom": 66, "cohesive_energy_eV_per_atom": 4.19, "band_gap_eV": 0.0, "states_at_fermi_level_per_eV_per_atom": 0.37, "unenhanced_sommerfeld_coefficient_mJ_per_K2_per_mol_of_atoms": 0.87, "density_g_per_cm3": 5.64, "volume_Å3_per_atom": 17.67, "magnetic_order": "none", "formation_energy_with_spin_orbit_eV_per_atom": -0.556, "band_gap_with_spin_orbit_eV": 0.0, "states_at_fermi_level_with_spin_orbit_per_eV_per_atom": 0.36, "dimensions_of_bonding": 3, "is_polar": false, "nearest_neighbours_Å": {"Pt–Al": 2.49, "Mg–Pt": 2.78}, "neighbours": {"Mg": "2 Pt at 2.78 Å (87° apart), 9 Al at 3.09 to 3.37 Å and 2 Mg at 3.44 Å", "Pt": "7 Al at 2.49 to 2.60 Å and 2 Mg at 2.78 Å", "Al1": "1 Pt at 2.49 Å, 7 Al at 2.66 to 2.88 Å and 2 Mg at 3.12 Å", "Al2": "3 Pt at 2.56 Å, 6 Al at 2.66 to 2.96 Å and 3 Mg (2 at 3.19 and 1 at 3.22 Å) [distorted cuboctahedron]", "Al3": "3 Pt (1 at 2.53 and 2 at 2.60 Å), 5 Al (2 at 2.87, 2 at 2.90 and 1 at 2.96 Å) and 3 Mg (1 at 3.09 and 2 at 3.20 Å)"}, "shortest_distances_of_other_pairs_Å": {"Pt–Pt": 3.81}, "lowest_mixture_of_other_formulas": [{"formula": "Mg4Pt9Al24", "space_group": "P-1", "share_of_atoms": 0.529, "formation_energy_eV_per_atom": -0.744, "structure_is_by_analogy": true}, {"formula": "Mg2PtAl3", "space_group": "P6_3/mmc", "share_of_atoms": 0.429, "formation_energy_eV_per_atom": -0.542, "structure_is_from": "Alexandria"}, {"formula": "Al", "share_of_atoms": 0.043}], "energy_above_that_mixture_meV_per_atom": 66}, "structure": {"cell": {"a": 6.363, "b": 3.815, "c": 7.645, "beta": 107.76}, "sites": [["Mg", "2e", 0.1717, 0.25, 0.1725], ["Pt", "2e", 0.4945, 0.25, 0.7508], ["Al", "2e", 0.0843, 0.25, 0.6404], ["Al", "2e", 0.6493, 0.25, 0.4789], ["Al", "2e", 0.6661, 0.25, 0.0967]], "relaxed_in": "r²SCAN", "before_relaxation": {"source": "a calculated one from the Alexandria database", "space_group": "P2_1/m", "cell": {"a": 6.541, "b": 3.684, "c": 7.769, "beta": 108.24}, "sites": [["Mg", "2e", 0.1666, 0.25, 0.1705], ["Pt", "2e", 0.4931, 0.25, 0.7501], ["Al", "2e", 0.0833, 0.25, 0.644], ["Al", "2e", 0.6566, 0.25, 0.4867], ["Al", "2e", 0.6744, 0.25, 0.0945]]}}, "notes_on_the_results": {"notes": ["No moments survive from a start with parallel spins."]}, "run_times": {"relaxation_and_ground_state": ["The learned potential PET-MAD, first guess at the structure, which DFT may not use (10 atoms): 11 s on 4 vCPUs (AMD EPYC).", "r²SCAN single point, 2 runs (10 atoms): 11 s (200 k-points, light settings) and 13 s (50 k-points, spin-polarised) on 4 vCPUs (AMD EPYC).", "r²SCAN single point, 2 runs (10 atoms): 9 s (540 k-points) and 11 s (200 k-points, spin-polarised, light settings) on 16 vCPUs (AMD EPYC).", "r²SCAN relaxation, 2 runs (10 atoms): 10 s (200 k-points, 7 steps) and 11 s (540 k-points, 8 steps) on 16 vCPUs.", "r²SCAN single point with band energies (10 atoms, 240 k-points, bands at 326 k-points): 11 s on 16 vCPUs (AMD EPYC).", "r²SCAN single point with density of states (10 atoms, 120 k-points, 960-point k-mesh for the density of states): 8 s on 16 vCPUs (AMD EPYC).", "r²SCAN+SOC single point with density of states (10 atoms, 120 k-points, 960-point k-mesh for the density of states): 25 s on 16 vCPUs (AMD EPYC).", "Together these used 25 vCPU-minutes."]}}